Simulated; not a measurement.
{"guest": "W", "face": "CoAl(110)", "about": "W in place of Al, from the face inwards. That bears on whether it gathers at the face of a growing film of CoAl, or is buried in it. The face was cut from the crystal with a = 2.84 Å, with Al and Co outermost. It's the face that NiAl and RhAl have lowest in rev-vdW-DF2, and its surface energy is 5% above that of CoAl's own lowest, (210), at the middle of the film's range of chemical potentials. In r²SCAN+rVV10 a thinner clean slab has a lower magnetic state, which isn't used.", "method": "Plane-wave PAW DFT in VASP 6.6.1, with its usual datasets at 450 eV. rev-vdW-DF2 made the structures, from the proposals of the learned potential PET-MAD. RPBE, BEEF-vdW and r²SCAN+rVV10 are single points on those, with all lengths scaled to each one's own lattice. The face is an ideal one, in a small cell with no other defect, and energies are electronic unless they say otherwise. The slab is Al36Co36, 10.1 Å thick with its lowest 24 atoms held, in a cell of 0.68 nm² by 23.5 Å. Its k-mesh is 3×3 for structures and 4×4 shifted for energies, which are extrapolated from a Gaussian smearing of 0.2 eV, and have a dipole correction. The slab's runs have no spin, and each state was tested for a magnet from one start in rev-vdW-DF2. Against rev-vdW-DF2's, lengths are +1.3% in RPBE, +0.7% in BEEF-vdW, -0.7% in r²SCAN+rVV10. The guest is counted from solid W, and the atom that it replaces from solid Al, which needn't be in equilibrium with this compound.", "search": "One Al atom was replaced in each of 3 of its planes. At each site, PET-MAD relaxed 32 starts up to 1.5 Å off the site, and DFT the lowest one or two that stayed within 2.4 Å of it and left the other atoms on theirs. Any structure in which whole planes of the film had slid was set aside, even if lower, since these values are for the unfaulted film. The guest may be lower between the atoms, on top of the face, or where a neighbour has filled the site, none of which is sought here, and nor is any barrier.", "known_errors": ["Our check against measurements, mostly quoted ones, had only lone atoms in pure metals, with no halogen and only two on a lattice site. It added the interstitials' zero-point energies. For the deepest H's energy against the enthalpy of solution in the bulk, in 14 cases (H), rev-vdW-DF2 was off by a mean 0.11 eV (24% of their mean size), and by 21% in the changes between them, which met our mark. The first figure is 42% in RPBE, 52% in BEEF-vdW and 23% in r²SCAN+rVV10. For the face's state against the deepest, beside the enthalpy of segregation, in 15 cases (C, S, Si and H), rev-vdW-DF2 was off by a mean 0.29 eV (23% of their mean size), and by 56% in the changes between them, which missed our mark. The first figure is 25% in RPBE, 25% in BEEF-vdW and 30% in r²SCAN+rVV10. Those on a lattice site were off by 0.70 eV (50%) and 0.75 eV (79%), against measurements that we had marked beforehand as weak.", "In random samples, the differences between a case's states and tops moved by a mean 0.01 eV (1% of their mean size) and at most 0.10 eV, in 174 cases, with two more k-points each way in rev-vdW-DF2. Lone atoms' formation energies then moved by a mean 0.01 eV (1% of their mean size) and at most 0.14 eV, in 171 cases. The Bader charges' grid wasn't tested.", "Our DFT code, a second code with its own datasets, differed on the energies between states and tops by a mean 0.02 eV (1% of their mean size) and at most 0.14 eV, in 122 cases, and in r²SCAN+rVV10 by a mean 0.02 eV (1% of their mean size) and at most 0.15 eV, in 122 cases. It didn't repeat the formation energies.", "On lattice sites, a larger slab moved those differences in rev-vdW-DF2 by a mean 0.11 eV (13% of their mean size) and at most 0.53 eV, in 18 cases, and the formation energies by a mean 0.09 eV (5% of their mean size) and at most 0.59 eV, in 20 cases.", "Between the atoms, a larger slab moved those differences in rev-vdW-DF2 by a mean 0.08 eV (4% of their mean size) and at most 0.37 eV, in 9 cases, and the formation energies by a mean 0.05 eV (4% of their mean size) and at most 0.20 eV, in 9 cases.", "With three times the starts, on the same potential, 1 of 119 states and 1 of 15 tops were new or over 0.05 eV lower."], "sites": [{"site_under_the_outermost_atoms_Å": 0.0, "the_guest_lies": "in the site", "formation_energy_eV": {"rev-vdW-DF2": 1.58, "RPBE": 1.53, "BEEF-vdW": 1.67, "r²SCAN+rVV10": 1.74, "range": "0.21 eV, 13% of their mean size", "signs": "agree"}, "energy_over_that_at_4.1_Å_eV": {"rev-vdW-DF2": 0.07, "RPBE": 0.05, "BEEF-vdW": 0.03, "r²SCAN+rVV10": -0.12, "range": "0.19 eV, of values near zero", "signs": "differ"}, "in_rev-vdW-DF2": {"move_off_the_site_Å": 0.1, "height_over_the_clean_face's_outermost_atoms_Å": -0.1, "nearest_neighbours_Å": {"Co": [2.43, 2.43, 2.44, 2.44, 2.45, 2.45], "Al": [2.86, 2.86, 2.87, 2.87]}, "bader_charge_e": 0.27, "largest_move_of_a_film_atom_Å": 0.1, "it_and_its_neighbours_Å": "W 0.00 0.00 -0.10; Co 1.38 1.99 -0.20; Co -1.38 -1.99 -0.20; Co -2.34 0.68 -0.20; Co 2.34 -0.68 -0.20; Co -0.47 1.33 -2.11; Co 0.47 -1.33 -2.11; Al 0.95 -2.69 0.10; Al -0.95 2.69 0.10; Al 1.91 0.68 -2.13; Al -1.91 -0.68 -2.13"}}, {"site_under_the_outermost_atoms_Å": 2.1, "the_guest_lies": "in the site", "formation_energy_eV": {"rev-vdW-DF2": 0.94, "RPBE": 0.94, "BEEF-vdW": 1.1, "r²SCAN+rVV10": 1.2, "range": "0.26 eV, 25% of their mean size", "signs": "agree"}, "energy_over_that_at_4.1_Å_eV": {"rev-vdW-DF2": -0.57, "RPBE": -0.54, "BEEF-vdW": -0.54, "r²SCAN+rVV10": -0.66, "range": "0.12 eV, 21% of their mean size", "signs": "agree"}, "in_rev-vdW-DF2": {"move_off_the_site_Å": 0.1, "height_over_the_clean_face's_outermost_atoms_Å": -2.02, "nearest_neighbours_Å": {"Co": [2.36, 2.36, 2.45, 2.45, 2.46, 2.46, 2.53, 2.53], "Al": [2.87, 2.87]}, "bader_charge_e": 0.37, "largest_move_of_a_film_atom_Å": 0.08, "it_and_its_neighbours_Å": "W 0.00 0.00 -2.02; Co 0.49 -1.36 -0.16; Co -0.49 1.36 -0.16; Co -1.41 -2.00 -2.12; Co 1.41 2.00 -2.12; Co -2.36 0.67 -2.12; Co 2.36 -0.67 -2.12; Co -0.47 1.34 -4.12; Co 0.47 -1.34 -4.12; Al -0.96 2.70 -2.11; Al 0.96 -2.70 -2.11"}}, {"site_under_the_outermost_atoms_Å": 4.1, "the_guest_lies": "in the site", "formation_energy_eV": {"rev-vdW-DF2": 1.51, "RPBE": 1.47, "BEEF-vdW": 1.65, "r²SCAN+rVV10": 1.86, "range": "0.39 eV, 24% of their mean size", "signs": "agree"}, "in_rev-vdW-DF2": {"move_off_the_site_Å": 0.04, "height_over_the_clean_face's_outermost_atoms_Å": -4.08, "nearest_neighbours_Å": {"Co": [2.43, 2.43, 2.45, 2.45, 2.46, 2.46, 2.48, 2.48], "Al": [2.86, 2.86, 2.87, 2.87, 2.89, 2.89]}, "bader_charge_e": 0.3, "largest_move_of_a_film_atom_Å": 0.08, "it_and_its_neighbours_Å": "W 0.00 0.00 -4.08; Co -0.48 1.34 -2.12; Co 0.48 -1.34 -2.12; Co 1.41 2.00 -4.12; Co -1.41 -2.00 -4.12; Co 2.36 -0.67 -4.12; Co -2.36 0.67 -4.12; Co 0.47 -1.33 -6.12; Co -0.47 1.33 -6.12; Al 1.91 0.68 -2.07; Al -1.91 -0.68 -2.07; Al 0.96 -2.70 -4.11; Al -0.96 2.70 -4.11; Al -1.91 -0.67 -6.15; Al 1.91 0.67 -6.15"}}], "run_times": ["rev-vdW-DF2 single points on a crystal at several volumes in VASP, 3 runs (1 to 2 atoms): 338 to 403 s each on 16 vCPUs (AMD EPYC).", "RPBE single points on a crystal at several volumes in VASP, 3 runs (1 to 2 atoms): 19 to 24 s each on 16 vCPUs (AMD EPYC).", "BEEF-vdW single points on a crystal at several volumes in VASP, 3 runs (1 to 2 atoms): 228 to 388 s each on 16 vCPUs (AMD EPYC, Intel Xeon).", "r²SCAN+rVV10 single points on a crystal at several volumes in VASP, 3 runs (1 to 2 atoms): 83 to 100 s each on 16 vCPUs (AMD EPYC).", "a search with the learned potential PET-MAD, 4 runs (72 atoms): 49 to 70 s each on 16 vCPUs (AMD EPYC).", "rev-vdW-DF2 relaxation of a slab in VASP, with the learned potential PET-MAD choosing the steps, 5 runs (72 atoms): 560 to 982 s each on 16 vCPUs (AMD EPYC, Intel Xeon).", "rev-vdW-DF2 single point on a slab in VASP, with Bader's charges by critic2, 4 runs (72 atoms): 601 to 681 s each on 16 vCPUs (AMD EPYC, Intel Xeon).", "RPBE, BEEF-vdW and r²SCAN+rVV10 single points on a slab in VASP, 4 runs (72 atoms): 2,607 to 3,836 s each on 16 vCPUs (AMD EPYC, Intel Xeon).", "rev-vdW-DF2 test for spin in VASP, 4 runs (72 atoms): 1,858 to 10,204 s each on 16 vCPUs (AMD EPYC, Intel Xeon)."]}